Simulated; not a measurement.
{"formula": "BaMgF4", "space_group": "Cmc2_1", "property": "the electronic and static permittivities, Born charges and optical vibrations at Γ", "method": {"name": "the dielectric response, starting from the crystal as relaxed in HSEsol", "program": "our DFT code", "run_in": "HSEsol", "as_run": ["Our DFT code calculated the response to a field and the vibrations at Γ by perturbation theory in HSEsol, for the relaxed crystal. The force constants come from a coarser k-mesh than usual, and are corrected by the change that r²SCAN shows between the two."], "by_quantity": ["birefringence: HSEsol, of the electrons alone, at long wavelengths; in size", "refractive index: HSEsol, of the electrons alone, at long wavelengths"], "in_general": "Perturbation theory gives the electronic permittivity and, except in most magnets, the Born charges. Where it can't take the ground state's functional, another stands in. Harmonic vibrations give the ions' part. Against measurements, r²SCAN's electronic permittivity was typically 5% off (HSE06's 2%), at worst 31% high or 66% low, and the top frequency 3%. Across 120 crystals, r²SCAN's static permittivity was typically 4% off below 20, and 21% above. Our DFT code gives the electrons' response and force constants. A repeat uses VASP. Our own scripts take slopes where runs give only forces or Berry phases, impose symmetry and sum rules, find the modes, and apply Gonze and Lee's formulas."}, "notes": ["Our DFT code calculated the response to a field and the vibrations at Γ by perturbation theory in HSEsol, for the relaxed crystal. The force constants come from a coarser k-mesh than usual, and are corrected by the change that r²SCAN shows between the two."], "values": {"electronic_permittivity": 2.2, "static_permittivity": 11.2, "refractive_index": 1.482, "birefringence": 0.029, "lowest_optical_vibration_at_Γ_in_cm⁻¹": 51, "highest_vibration_at_Γ_without_the_longitudinal_shift_in_cm⁻¹": 512, "highest_vibration_at_Γ_with_the_longitudinal_shift_in_cm⁻¹": 569}, "structure": {"cell": {"a": 4.072, "b": 14.458, "c": 5.796}, "sites": [["Ba", "4a", 0, 0.15, 0], ["Mg", "4a", 0, 0.4155, 0.0421], ["F", "4a", 0, 0.0786, 0.5548], ["F", "4a", 0, 0.3036, 0.2338], ["F", "4a", 0, 0.3361, 0.7742], ["F", "4a", 0, 0.4727, 0.3576]], "relaxed_in": "HSEsol", "starting_structure": "a measured one from the Crystallography Open Database"}, "notes_on_the_results": {"notes": ["Electronic permittivity ε∞, with the ions held: 2.23 along a, 2.15 along b and 2.21 along c, with a mean of 2.20. Well below the gap and above the vibrations, the mean gives a refractive index of 1.482, and the birefringence is 0.029.", "Born charges in e, as means over directions: Ba +2.62 (principal values +2.30, +2.72 and +2.85), Mg +2.02, F1 −1.13 (principal values −1.29, −1.19 and −0.91), F2 −1.21 (principal values −1.42, −1.21 and −0.99), F3 −1.19 (principal values −1.30, −1.29 and −0.98), F4 −1.12. For a shift and a field along c they are +2.63, +2.08, −1.15, −1.19, −1.29 and −1.08.", "Static permittivity, with the ions free and the cell held: 7.79 along a, 17.8 along b and 8.16 along c, with a mean of 11.2. Of the 9.05 that the ions add to the mean, 4.05 comes from the vibration at 51 cm⁻¹ (kinetic energy 55% Ba and 40% F), 0.83 from that at 273 cm⁻¹ (53% F and 46% Mg) and 0.74 from that at 160 cm⁻¹ (64% F and 26% Ba). The polar vibrations' mean frequency, weighted by what each adds and taken over inverse squares, is 71 cm⁻¹.", "Optical vibrations at Γ, without the longitudinal shift, run from 51 to 512 cm⁻¹, and number 33. The lowest one's kinetic energy is 55% Ba and 40% F, and the highest one's 65% F and 34% Mg. With the field that a long polar wave brings, the highest frequency in any direction is 569 cm⁻¹, and that vibration's kinetic energy is 51% Mg and 48% F."]}, "run_times": {"this_calculation": ["Our DFT code, HSEsol DFPT Γ-point phonons with their ground state (12 atoms, 36 k-points): 13 min on 16 vCPUs (AMD EPYC).", "Our DFT code, r²SCAN DFPT Γ-point phonons with their ground state, 2 runs (12 atoms): 71 s (36 k-points) and 2.3 min (48 k-points) on 16 vCPUs (AMD EPYC).", "Our DFT code, HSEsol single point (12 atoms, 20 k-points): 17 s on 16 vCPUs (AMD EPYC).", "Our DFT code, HSEsol DFPT permittivity and Born charges with their ground state (12 atoms, 20 k-points): 97 s on 16 vCPUs (AMD EPYC).", "Together these used 4.9 vCPU-hours."]}}